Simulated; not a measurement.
{"formula": "BaNi2V2O8", "space_group": "R-3", "property": "relaxed structure and formation energy", "method": {"name": "r²SCAN+U (U = 2.4 eV on Ni and 1 eV on V)", "program": "dft", "known_error": "On oxides and halides with a U in our tests, it missed measured formation enthalpies by 0.03 eV per atom and volumes by 1% on average. Its competing phases and elements may have used any of our builds. Put on one zero, their energies agreed within 0.13 meV per atom in nine of ten, but about one magnetic run in fifty ended in another state."}, "notes": ["A learned potential took the relaxation's first steps, and DFT finished it. No distortion of lower symmetry was looked for, except any that an order of spins or orbitals brings, so the crystal may be unstable against one.", "The hull is built from a list of measured and predicted phases of these elements, in the same method. Most of those were relaxed by a learned potential and then loosely by DFT, which in a few left the potential's cell as it was.", "The energies of the metals with a U, and of O₂, F₂ and Cl₂, each have a shift that is fitted to measured formation enthalpies.", "A label such as O1 counts that element's sites, in the structure's order.", "The formation energy is relative to bcc Ba, Ni's fitted energy, V's fitted energy and O₂'s fitted energy.", "Our list of phases has no other structure of this formula, so none was compared.", "In our tests on oxides of divalent Mn or Ni, the gap in r²SCAN with a U was mostly too narrow, by up to 1.8 eV.", "r²SCAN+U can choose the wrong magnetic order, or give one to a crystal that really has none."], "values": {"formation_energy_eV_per_atom": -2.306, "energy_above_hull_meV_per_atom": 0, "band_gap_eV": 3.15, "gap_is_direct": true, "least_direct_gap_eV": 3.15, "density_g_per_cm3": 4.88, "volume_Å3_per_atom": 12.68, "magnetic_order": "antiferromagnetic", "kind_of_order_is_decided_in_this_method": true, "net_moment_μB_per_formula_unit": 0.0, "dimensions_of_bonding": 3, "is_polar": false, "nearest_neighbours_Å": {"V–O": 1.66, "Ni–O": 2.06, "Ba–O": 2.93}, "neighbours": {"Ba": "12 O (6 at 2.93 and 6 at 3.06 Å) [distorted BaO₁₂ cuboctahedron]", "Ni": "6 O at 2.06 Å [NiO₆ octahedron]", "V": "4 O (1 at 1.66 and 3 at 1.74 Å) [VO₄ tetrahedron]", "O1": "1 V at 1.66 Å and 3 Ba at 2.93 Å", "O2": "1 V at 1.74 Å, 2 Ni at 2.06 Å and 1 Ba at 3.06 Å"}, "shortest_distances_of_other_pairs_Å": {"Ni–Ni": 2.9, "Ni–V": 3.33, "V–V": 3.39, "Ba–V": 3.57, "Ba–Ni": 3.84}, "lowest_mixture_of_other_formulas": [{"formula": "Ni3V2O8", "space_group": "Cmce", "share_of_atoms": 0.5, "formation_energy_eV_per_atom": -1.895, "structure_is_from": "the Materials Project"}, {"formula": "Ba2V2O7", "space_group": "P-1", "share_of_atoms": 0.423, "formation_energy_eV_per_atom": -2.956, "structure_is_from": "the Materials Project"}, {"formula": "NiO", "space_group": "Fm-3m", "share_of_atoms": 0.077, "formation_energy_eV_per_atom": -1.234, "structure_is_from": "the Materials Project"}], "energy_above_that_mixture_meV_per_atom": -13}, "measured": ["Measured at an unlisted temperature: a = 5.029 Å and c = 22.345 Å (Physical Review B 65, 144443, 2002; COD 1532106). The relaxed volume is 1.0% larger. In the measured cell, the relaxed fractional coordinates put every atom within 0.04 Å of its measured place.", "The measured magnetic order of its Ni atoms is antiferromagnetic, by neutron diffraction, at low temperature (Rogado et al., Physical Review B, 2002).", "The measured ordered moment of its Ni atoms is 1.55 μB, at 8 K, by neutron diffraction, on a powder (Rogado et al., Physical Review B, 2002).", "The measured Néel temperature of its Ni atoms is 48 K, on a single crystal (Klyushina et al., arXiv:1801.00962, 2018).", "The measured direction of the moments is in the basal plane, by neutron diffraction, on a powder (quoted by Klyushina et al., arXiv:1801.00962, 2018).", "A real order can be non-collinear, or repeat over a longer distance than any of the few arrangements that are calculated.", "An ordered moment that is measured by neutrons includes the orbital part, and in an antiferromagnet is lowered by zero-point fluctuations of the spins, while a calculated one is the spin within a sphere.", "Measured: volume 12.55 Å³/atom (diffraction).", "Measured: volume 12.58 Å³/atom (diffraction)."], "structure": {"cell": {"a": 5.021, "c": 22.638}, "sites": [["Ba", "3a", 0, 0, 0], ["Ni", "6c", 0, 0, 0.1694], ["V", "6c", 0, 0, 0.425], ["O", "6c", 0, 0, 0.3516], ["O", "18f", 0.0028, 0.3449, 0.781]], "relaxed_in": "r²SCAN+U (U = 2.4 eV on Ni and 1 eV on V)", "before_relaxation": {"source": "a measured one from the Crystallography Open Database", "space_group": "R-3", "cell": {"a": 5.029, "c": 22.345}, "sites": [["Ba", "3a", 0, 0, 0], ["Ni", "6c", 0, 0, 0.1696], ["V", "6c", 0, 0, 0.4246], ["O", "6c", 0, 0, 0.3499], ["O", "18f", 0.0047, 0.3457, 0.7804]]}}, "notes_on_the_results": {"notes": ["Through its 12 O, Ba shares faces with 2 Ni, edges with 6 Ba and 6 V, and corners with 6 Ni. Through its 6 O, Ni shares a face with 1 Ba, edges with 3 Ni, and corners with 3 Ba and 6 V. Through its 4 O, V shares edges with 3 Ba, and corners with 6 Ni.", "The relaxed crystal is itself among the listed phases, one from the Materials Project, and the Materials Project or the COD lists a sample in its space group.", "Occupations of the d shells' natural orbitals, out of 1 for each spin, with U = 2.4 eV on Ni and 1 eV on V: Ni, majority 1.00 × 3, 0.99 × 2 and minority 0.99 × 3, 0.14 × 2; V, 0.37, 0.35 × 2, 0.29 × 2 in both spins.", "The band gap is direct, at a point near k = (0.33, 0.33, 0.17). The conduction bands are as low at a point near k = (0.65, −0.3, 0.33), to within 0.01 eV. Here k is in the reciprocal axes of the conventional cell."]}, "run_times": {"relaxation_and_ground_state": ["r²SCAN+U single point, 6 runs (13 atoms): from 5 s (64 k-points, light settings) to 12 s (128 k-points, spin-polarised, light settings) on 4 vCPUs (AMD EPYC), summing to 55 s.", "r²SCAN+U single point, 8 runs (spin-polarised): from 6 s (26 atoms, 49 k-points, light settings) to 18 s (26 atoms, 64 k-points, light settings) on 16 vCPUs (AMD EPYC), summing to 92 s.", "r²SCAN+U relaxation (13 atoms, 64 k-points, spin-polarised, 7 steps): 11 s on 16 vCPUs (AMD EPYC).", "r²SCAN+U single point with band energies, 3 runs (13 atoms, 256 k-points, spin-polarised): from 16 s (bands at 30 k-points) to 18 s (bands at 53 k-points) on 16 vCPUs (AMD EPYC), summing to 51 s.", "Together these used 45 vCPU-minutes."]}}